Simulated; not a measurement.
{"film": "Cu", "face": "Cu(111)", "precursor": "Cu(P(CH3)3)Cp", "co_reactants": ["NH3"], "abbreviations": {"CpH": "cyclopentadiene, C5H6", "Cp": "cyclopentadienyl, C5H5"}, "about": "A calculated cycle of thermal atomic layer deposition (ALD), in growth on one face of the film itself, so it says nothing of nucleation on another material. Its values are calculated, and use a measurement only where they say so. The precursor and the process may never have been tried, and volatility wasn't calculated. * marks an adsorbed species, (g) a gas and (s) a solid. Formulas show which atoms are joined, and no multiple bonds.", "caveat": "In rev-vdW-DF2's tests of this slab with Cl, CO and an adatom, a finer k-mesh than the energies' moved an energy of adsorption by up to 0.02 eV (1.4%), a wider cell (where the site was the same) by 0.03 eV (2.2%), and more held layers by 0.04 eV (3.0%), where the percentages are of those energies' mean size.", "series": ["Thermal ALD on Cu(111) with NH3, in which the metal's precursor changes", "Thermal ALD on Cu(111) from Cu(P(CH3)3)Cp, in which the co-reactant changes", "Thermal ALD from Cu(P(CH3)3)Cp and NH3, in which the film or its face changes"], "conditions": "Cu(P(CH3)3)Cp at 10 Pa for 2 s, then NH3 at 100 Pa for 10 s, each followed by 5 s in vacuum.", "method": {"slab": "The slab was cut from the crystal at rev-vdW-DF2's lattice (a = 3.608 Å), and is 6.2 Å thick, with its lowest 50% of atoms held.", "dft": "Plane-wave PAW DFT in our DFT code. Each adsorbed fragment and each step was calculated alone on a slab about 11 to 14 Å wide. Learned potentials proposed poses and paths, and rev-vdW-DF2 gave the structures and the adsorbates' harmonic vibrations. r²SCAN+rVV10, optB88-vdW and RPBE are single points on those. optB88-vdW is close kin to rev-vdW-DF2, so their agreement shows little. RPBE has no dispersion, and can leave a molecule unbound on those structures, which acts as a false barrier to its landing, so its kinetics means little for bulky precursors.", "network": "The steps were listed by rule: the loss of each ligand, the scissions of small fragments, chosen transfers of H and of ligands, and the ways to volatile products. A step outside that list may be faster. A metal complex or silane that any of our cycles doses is taken only in the pose in which it lands, even where a step makes it on the face. Some have a form that is lower by 0.2 to about 2 eV, so such a step can be far too slow. A larger ligand breaks down only by the one or two routes that a rough search with the learned potential PET-MAD found easiest, and takes H in one order. That choice matters: for one Ru precursor, adding other cycles' carbon fragments cut the growth 7 to 600 times, and the precursor's own deposition thousands of times.", "rates": "Harmonic transition-state theory, on the adsorbates' own modes less a saddle's lowest, with those under 50 cm⁻¹ raised to that, and ideal gases with their full entropy. There's no tunnelling, and equivalent paths count once. Diffusion and a molecule's landing in its adsorbed state are assumed to have no barrier. An atom joins or leaves a solid, with no barrier, as a bare adatom. On a flat face a lone one usually lies well above the solid, so the last ligand may leave more easily at a real step or island. A metal atom can also do so with one of the face's O, as at a kink, and in a further run with one halogen. Either can give etching, which may or may not be real. Where DFT's layers of a compound film's own elements, or of Al or Zn, gather into islands, atoms also pass straight between those and the solids, which can speed etching as well as growth, though a step's values are a lone adatom's. Other atoms first have to leave theirs.", "simulation": "Our own mean-field rate equations, with 15 sites a nm² and nothing fitted to measurements, ran from the clean face for up to 100 cycles. Residues can go on building up for thousands, so even a growth that isn't marked as still changing may later fall, or stop. By-products never return, one with a metal, Si or B but no C or H leaves no faster than its vapour pressure in that functional allows (where it isn't also a reactant, and the calculated solids and 100 Pa of O2 can make it up; RPBE's is often many powers of ten above the others', and can give false etching), and the face keeps its structure. In a cycle, residues stay on top and block the face, and a solid that their chemical potentials favour is only noted. The precursor was also run by itself, on the steps that all its cycles on this face share, and once more with its metal's carbides, nitrides, oxides and phosphides free to grow and one atomic layer of the film within reach. Any carbon of its own can also become graphite, with no barrier, in a third such run, and in no other. In those three its own O, and its N except on a nitride, are crowded as its other fragments are. No other solid has a surface of its own, so the model can miss the growth of an oxide that ends a real window. The cycles ended sooner only where they repeated exactly, or were very slow to integrate. Any others are marked as still changing if their deposit varied by over 5% plus 0.005 atoms a nm² in the last 30, unless they swing. A swing's mean can depend on the time steps. Bare foreign adatoms that are under 1e-20 a site name no solid, unless the face also holds islands of them, or bare carbon chains.", "crowding": "A fragment's binding weakens as in DFT's layers of it, or of one with the same two or more atoms other than H, and steeply beyond the densest, which a small cell can make too sharp for a large ligand. Any other, and NH3, is raised by the layer's spreading pressure times its van der Waals footprint, and if it's volatile by at most its binding. Any attraction in DFT's layers is left out, unless single atoms gather into islands. A gas with a calculated vapour pressure counts as volatile above 1e-4 Pa, a sharp switch that can itself start or stop the growth. Only this cycle's own layers lend their curves, so another cycle on this face may crowd the same fragment differently. A molecule that may lie on top of the layer takes almost no room, so one that evaporates slowly can pile up past a layer. A metal complex's saddle is raised as its reactants are, and any other by the mean of its two sides. There are no hydrogen bonds between unlike species, so NH3 and H2O are hindered too much. In 5678 of our rev-vdW-DF2 calculations of a fragment or a saddle in a layer of another, made after this rule was chosen, the mean rise was 0.52 eV, and 0.80 eV by this rule, whose mean error was 0.50 eV (77% of the rises' mean size). 40% of those layers were of O, CO, Cl or F, and 75% on pure metals. A full layer can jam, since a step's products need their whole size in it, which can give a false lack of growth. Growth can be very sensitive to those sizes: making one residue 7% smaller cut one cycle's a hundredfold, and giving fragments that differ only in H their own sizes, in place of one, moved some onsets by over 200 K, in several functionals alike. The model also assumes that H crowds only H, that bare metal atoms crowd only each other, that a co-reactant's own O, N, halogen, Si, B, Al or Zn species crowd only each other (but for O beside a halide or oxide precursor), and that all the rest crowd each other. In DFT's layers those groups do crowd each other. The assumption stands in for a real layer's defects and for reactions on top of it, so the groups' amounts can add up to more than a real face holds. One further run has a single group. Where a layer was calculated in two cells, and its lone fragment binds more strongly in the wider one than in the narrower, that gain is left out, as is any smaller repulsion."}, "checks_against_measurements": ["This model missed our pass mark against published processes (70% of each outcome right, and temperatures within 50 K, better than guessing their median and 75% in order). So did an earlier version, whose cases guided its changes. It ran at its own doses, on flat faces, and is fitted to no case, but wasn't built blind to any. Growth counted, self-limited or not, at any temperature that the paper tried, unless one foreign solid stayed favoured. The figures are rev-vdW-DF2's. Its new cases are too few for a pass. Of 6 processes that grew the metal, it grew it in 3, but all of those are just old cases with one more dose. In 6 that grew an oxide or a nitride, it grew no metal, but nothing else either. For 7 precursors, its temperatures of decomposition were a mean 219 K from the published ones (42% of the absolute temperature; +162 K with its sign), or 120 K (23%; +40 K) if their carbon can become graphite, against 85 K for guessing their median. Many of the published ones are only upper bounds, and one is disputed. On the old cases, which are no test of the changes, it grew the metal in 19 of the 24 that did (RPBE in 4, and rev-vdW-DF2 in 2 if every adsorbate crowds every other), and wrongly in 3 of the 11 that didn't. It was off by 78 K (16%; +58 K) in 18 lowest reported temperatures of growth, against 47 K for guessing, and by 267 K (50%; +255 K) in 8 of decomposition, or 126 K (24%; +37 K) with graphite, against 86 K. Temperatures outside 50 to 650 °C count as those ends, and without graphite 9 of the 15 precursors didn't decompose below 650 °C. Most of the processes that grew the metal burn the ligands of Ru, Rh or Ir, and none confirms the model's growth from a chloride, or of a silicide or an aluminide.", "The model also missed our pass mark on published processes for Co, Cu, Ni, Pt, W and four nitrides, with no silicide or aluminide among them. They were listed beforehand, but the model was then changed after runs on closely related cycles, and a few weren't calculated. In rev-vdW-DF2 it grew the metal in 13 of 15 that did (7 if every adsorbate crowds every other, and 4 in RPBE), though two of those were only a Cu precursor's own decomposition. The count stayed at 13 until more of nitrogen's steps were added, which made it 14, but that came after these results had been seen, so the gain is no test. It grew the metal in just 2 of 12 more that had been set aside as poorer tests. It grew a conducting nitride in 2 of 10 that did, and only from 450 °C. Of 28 that gave an oxide, another nitride or nothing, it wrongly grew the conductor in 11 (4 with that crowding), and nothing in 14. With O₂ or O₃ as the only co-reactant, all 12 processes of Co, Cu, Ni and W really gave oxides, but it gave the metal in 7. It was off by a mean 122 K (23% of the absolute temperature; +89 K with its sign) in 11 lowest reported temperatures of growth, most of all on the nitrides, against 79 K for guessing their median. In 11 temperatures of decomposition, many only bounds and none on Cu or Ni, it was off by 264 K (51%; +264 K), or 135 K (26%; +84 K) with graphite, against 66 K. Those figures count as 650 °C the 2 that didn't grow below that, and the 7 that didn't decompose (1 with graphite).", "Against the tabulated enthalpies of 26 whole reactions of 12 precursors (halides, carbonyls and RuO₄), for each molecule of precursor, the mean absolute error was 1.57 eV (47% of the mean size) in rev-vdW-DF2, 1.59 (47%) in r²SCAN+rVV10, 1.94 (57%) in optB88-vdW and 1.76 (52%) in RPBE. Every one was too far uphill in every method, so the methods' spread doesn't show this error. VASP repeated three of them in all but RPBE, and was a further 0.05 to 0.36 eV uphill (2% to 13% of the error). In rev-vdW-DF2, 93 differences between them of over 0.3 eV (5.1 on average) were 15% off, and 95% had the right sign. So rev-vdW-DF2 missed our pass mark (0.5 eV and 15%). For 3 that burn two precursors' ligands, the mean absolute error was 5.53 eV (8.9% of the mean size) in rev-vdW-DF2, 4.46 (7.1%) in r²SCAN+rVV10, 5.67 (9.1%) in optB88-vdW and 4.88 (7.8%) in RPBE. So rev-vdW-DF2 missed our pass mark (the same).", "Against 15 barriers of small molecules on Ru, Rh, Ir and NiAl, derived from measurements (three are those of functionals that match molecular beams, one of them RPBE), the mean absolute error was 0.41 eV (46% of the mean size) in rev-vdW-DF2, 0.50 (55%) in r²SCAN+rVV10, 0.35 (39%) in optB88-vdW and 0.16 (18%) in RPBE. On average rev-vdW-DF2 put the 7 from the gas 0.56 eV (77%) too low, the 5 splittings on the surface 0.29 eV (31%) too low and the 3 recombinations 0.28 eV (22%) too high. In rev-vdW-DF2, 29 differences between them of over 0.2 eV (0.87 on average) were 58% off, and 86% had the right sign. So rev-vdW-DF2 missed our pass mark (0.2 eV and 25%, with differences under 50% off and 85% right in sign). RPBE met it. Trends between faces are barely tested. No measured case had a halogen, a precursor or a large ligand, or was on Mo or a silicide.", "Against 9 binding energies of H, O and small molecules on Ru, Rh and Ir, derived from measurements, the mean absolute error was 0.33 eV (29% of the mean size) in rev-vdW-DF2, 0.49 (43%) in r²SCAN+rVV10, 0.33 (29%) in optB88-vdW and 0.29 (25%) in RPBE. In rev-vdW-DF2, all of them were too strong. RPBE's error is mostly that of NH₃ and two alkanes, which it binds too weakly or not at all. In rev-vdW-DF2, 7 differences between them of over 0.2 eV (0.61 on average) were 25% off, and 100% had the right sign. So rev-vdW-DF2 missed our pass mark (0.2 eV and 25%, with differences under 50% off and 85% right in sign). Trends between faces are barely tested. No measured case had a halogen, a precursor or a large ligand, or was on Mo or a compound."], "this_network": {"fragments": 61, "steps": {"with a saddle": 81, "with no saddle on their lowest proposed path": 1, "with an estimated top": 3}, "layers": 15}, "how_steps_are_given": "Each functional's list is the reaction energy and the barrier (electronic, in eV), and log10 of the rate constant per second at 200, 300 and 400 °C. All are for the bare face, and count from reactants that lie apart, so crowding changes them. A rate is the constant times each reactant's coverage, and a landing's is for one site at its dose's pressure. The bonds and the prefactor are rev-vdW-DF2's, and the prefactor goes with the electronic barrier at 300 °C. The lists of fastest steps rank only scissions, chosen transfers and desorption, and not additions or most other reverse steps, which may be faster.", "cycle": {"simulation": "rev-vdW-DF2's at 375 °C", "outcome": "self-limited growth", "its last cycle's balance for each Cu atom, to two figures, without traces but with side reactions, which an endless supply of gas can make huge": "Cu(P(CH3)3)Cp(g) + 0.47 NH3(g) → Cu(s) + CpH(g) + P(CH3)3(g) + 0.19 NHNH(g)", "route": "One closed route along that cycle's net flows, for one unit of Cu. Others run beside it, so its net reaction needn't be the balance.", "net": {"reaction": "Cu(P(CH3)3)Cp(g) + 1/2 NH3(g) → Cu(s) + CpH(g) + P(CH3)3(g) + 1/4 NHNH(g)", "agreement": "The functionals agree on the sign at 300 °C, where they differ by up to 0.17 eV, or 110% of its mean size.", "by_other_methods": {"about": "Enthalpy at 298 K, partly from measurement. The gases and the solid's free atoms are in each method, in Gaussians, with rev-vdW-DF2's vibrations. The atoms condense by their elements' measured enthalpies of sublimation (CRC Handbook, 2000), and a compound forms from its elements in rev-vdW-DF2. It has no spin–orbit coupling, whose lowering of a heavy atom would put deposition further downhill. No rate or simulation uses it. Against the tabulated enthalpies of 12 reductions of gaseous halides and oxides by H₂, the mean absolute error was 0.46 eV (20% of the mean size) in ωB97M-V, 0.55 (23%) in ωB97M(2) and 0.35 (15%) in CCSD(T). So ωB97M-V missed our pass mark (0.5 eV and 15%). On the 26 reactions by which the slabs' methods were checked, the mean absolute error was 0.72 eV (21% of the mean size) in ωB97M-V, 0.85 (25%) in ωB97M(2) and 0.32 (9.4%) in CCSD(T). On the 3 that burn ligands, the mean absolute error was 1.68 eV (2.7% of the mean size) in ωB97M-V, 1.68 (2.7%) in ωB97M(2) and 0.32 (2.1%) in CCSD(T) (on the 1 that gave a value). No scored case had Rh or Ir.", "enthalpy_at_25_°C_eV": {"CCSD(T)": 1.01, "ωB97M-V": 0.53, "ωB97M(2)": 1.06}}}, "doses": [{"dose": "Cu(P(CH3)3)Cp", "sum": "Cu(P(CH3)3)Cp(g) → Cu(s) + P(CH3)3(g) + (Cp)*", "steps": [{"step": "Cu(P(CH3)3)Cp(g) → Cu(P(CH3)3)(Cp)*", "rev-vdW-DF2": [-1.71, 0.0, 3.8, 3.7, 3.7], "r²SCAN+rVV10": [-2.17, 0.0, 3.8, 3.7, 3.7], "optB88-vdW": [-1.86, 0.0, 3.8, 3.7, 3.7], "RPBE": [0.12, 0.12, -2.1, -1.7, -1.4]}, {"step": "Cu(P(CH3)3)(Cp)* → Cu(P(CH3)3)* + (Cp)*", "note": "Its lowest proposed path had no saddle. Any further barrier is the height of a pose on that path over the lowest one.", "rev-vdW-DF2": [-0.26, 0.03, 11.6, 11.7, 11.7], "r²SCAN+rVV10": [-0.29, 0.0, 12.2, 12.2, 12.1], "optB88-vdW": [-0.21, 0.09, 11.0, 11.2, 11.3], "RPBE": [-0.36, 0.08, 11.2, 11.3, 11.4], "log10_prefactor": 12.0}, {"step": "Cu(P(CH3)3)* → Cu* + P(CH3)3*", "rev-vdW-DF2": [0.17, 0.7, 5.1, 6.4, 7.3], "r²SCAN+rVV10": [0.14, 0.63, 5.8, 6.9, 7.7], "optB88-vdW": [0.17, 0.71, 5.0, 6.3, 7.2], "RPBE": [0.54, 1.05, 1.4, 3.3, 4.6], "bonds_at_the_saddle": "Cu–P 2.43 Å", "log10_prefactor": 12.5}, {"step": "P(CH3)3* → P(CH3)3(g)", "rev-vdW-DF2": [1.46, 1.46, 1.7, 4.2, 6.0], "r²SCAN+rVV10": [1.77, 1.77, -1.5, 1.5, 3.7], "optB88-vdW": [1.51, 1.51, 1.2, 3.8, 5.6], "RPBE": [0.48, 0.48, 12.2, 12.8, 13.1], "log10_prefactor": 17.1}, {"step": "Cu* → Cu(s)"}]}, {"dose": "NH3", "sum": "(Cp)* + 1/2 NH3(g) → CpH(g) + 1/4 NHNH(g)", "steps": [{"step": "NH3(g) → NH3*", "times": "1/2", "rev-vdW-DF2": [-0.68, 0.0, 5.3, 5.2, 5.2], "r²SCAN+rVV10": [-0.82, 0.0, 5.3, 5.2, 5.2], "optB88-vdW": [-0.68, 0.0, 5.3, 5.2, 5.2], "RPBE": [-0.22, 0.0, 4.7, 4.6, 4.5]}, {"step": "NH3* + NH* → 2 NH2*", "times": "1/2", "rev-vdW-DF2": [0.13, 0.75, 5.5, 6.6, 7.4], "r²SCAN+rVV10": [0.07, 0.78, 5.3, 6.4, 7.3], "optB88-vdW": [0.12, 0.77, 5.4, 6.5, 7.3], "RPBE": [0.19, 0.79, 5.1, 6.3, 7.1], "bonds_at_the_saddle": "N–H 1.21 Å, N–H 1.40 Å", "log10_prefactor": 13.3}, {"step": "NH2* → NH* + H*", "rev-vdW-DF2": [0.41, 1.43, -0.4, 2.0, 3.6], "r²SCAN+rVV10": [0.29, 1.42, -0.2, 2.1, 3.7], "optB88-vdW": [0.45, 1.49, -1.1, 1.4, 3.1], "RPBE": [0.52, 1.57, -1.9, 0.7, 2.6], "bonds_at_the_saddle": "N–H 1.62 Å", "log10_prefactor": 14.5}, {"step": "(Cp)* + H* → CpH*", "rev-vdW-DF2": [0.39, 1.02, 2.5, 4.4, 5.7], "r²SCAN+rVV10": [0.57, 1.14, 1.2, 3.3, 4.8], "optB88-vdW": [0.33, 1.05, 2.2, 4.1, 5.5], "RPBE": [0.25, 1.02, 2.5, 4.4, 5.7], "bonds_at_the_saddle": "C–H 1.50 Å", "log10_prefactor": 13.3}, {"step": "CpH* → CpH(g)", "rev-vdW-DF2": [0.61, 0.61, 10.7, 11.7, 12.4], "r²SCAN+rVV10": [0.98, 0.98, 6.8, 8.4, 9.6], "optB88-vdW": [0.6, 0.6, 10.9, 11.8, 12.5], "RPBE": [-0.63, 0.0, 13.0, 13.1, 13.1], "log10_prefactor": 17.1}, {"step": "2 NH* → NHNH*", "times": "1/4", "rev-vdW-DF2": [0.92, 1.63, -4.0, -1.0, 1.2], "r²SCAN+rVV10": [1.15, 1.78, -5.6, -2.3, 0.1], "optB88-vdW": [0.95, 1.64, -4.1, -1.0, 1.1], "RPBE": [0.79, 1.65, -4.2, -1.2, 1.0], "bonds_at_the_saddle": "N–N 1.88 Å", "log10_prefactor": 13.4}, {"step": "NHNH* → NHNH(g)", "times": "1/4", "rev-vdW-DF2": [0.96, 0.96, 7.1, 8.8, 9.9], "r²SCAN+rVV10": [1.34, 1.34, 3.1, 5.4, 7.0], "optB88-vdW": [0.91, 0.91, 7.7, 9.2, 10.2], "RPBE": [0.1, 0.1, 13.0, 13.1, 13.1], "log10_prefactor": 17.2}]}]}, "competing_reactions": {"fastest_steps_of_each_reactant_and_ligand": {"Cu(P(CH3)3)(Cp)*": [{"step": "Cu(P(CH3)3)(Cp)* → Cu(P(CH3)3)* + (Cp)*", "values": "as above"}, {"step": "Cu(P(CH3)3)(Cp)* → Cu(Cp)* + P(CH3)3*", "rev-vdW-DF2": [-0.28, 0.41, 7.3, 8.1, 8.7], "r²SCAN+rVV10": [-0.3, 0.43, 7.0, 7.9, 8.4], "optB88-vdW": [-0.25, 0.4, 7.4, 8.2, 8.7], "RPBE": [-0.58, 0.52, 6.2, 7.1, 7.8], "bonds_at_the_saddle": "Cu–P 2.50 Å", "log10_prefactor": 11.7}, {"step": "Cu(P(CH3)3)(Cp)* + H* → Cu(P(CH3)3)* + CpH*", "note": "Its top isn't a converged saddle, but is held where a learned potential's was.", "rev-vdW-DF2": [0.13, 0.69, 6.2, 7.5, 8.4], "r²SCAN+rVV10": [0.29, 0.81, 4.9, 6.4, 7.5], "optB88-vdW": [0.13, 0.73, 5.8, 7.2, 8.1], "RPBE": [-0.1, 0.68, 6.4, 7.6, 8.5], "log10_prefactor": 13.6}, {"step": "Cu(P(CH3)3)(Cp)* → Cu(P(CH3)3)Cp(g)", "rev-vdW-DF2": [1.71, 1.71, -0.7, 2.4, 4.6], "r²SCAN+rVV10": [2.17, 2.17, -5.5, -1.6, 1.2], "optB88-vdW": [1.86, 1.86, -2.2, 1.1, 3.5], "RPBE": [-0.12, 0.0, 13.0, 13.1, 13.1], "log10_prefactor": 17.5}], "NH3*": [{"step": "NH3* → NH3(g)", "rev-vdW-DF2": [0.68, 0.68, 8.7, 9.7, 10.4], "r²SCAN+rVV10": [0.82, 0.82, 7.1, 8.4, 9.3], "optB88-vdW": [0.68, 0.68, 8.6, 9.6, 10.3], "RPBE": [0.22, 0.22, 13.0, 13.1, 13.1], "log10_prefactor": 15.6}, {"step": "NH3* + N* → NH2* + NH*", "rev-vdW-DF2": [-0.7, 0.43, 8.9, 9.4, 9.7], "r²SCAN+rVV10": [-0.82, 0.46, 8.5, 9.1, 9.5], "optB88-vdW": [-0.7, 0.44, 8.8, 9.3, 9.7], "RPBE": [-0.56, 0.49, 8.2, 8.8, 9.3], "bonds_at_the_saddle": "N–H 1.20 Å, N–H 1.45 Å", "log10_prefactor": 13.2}, {"step": "NH3* + NH* → 2 NH2*", "values": "as above"}, {"step": "NH3* → NH2* + H*", "rev-vdW-DF2": [0.54, 1.65, -2.7, -0.1, 1.8], "r²SCAN+rVV10": [0.36, 1.64, -2.7, 0.0, 1.9], "optB88-vdW": [0.57, 1.69, -3.2, -0.4, 1.5], "RPBE": [0.71, 1.77, -4.1, -1.2, 0.9], "bonds_at_the_saddle": "N–H 1.67 Å", "log10_prefactor": 14.4}], "P(CH3)3*": [{"step": "P(CH3)3* → P(CH3)3(g)", "values": "as above"}, {"step": "P(CH3)3* → P(CH3)2* + CH3*", "rev-vdW-DF2": [0.85, 1.66, -4.4, -1.4, 0.7], "r²SCAN+rVV10": [0.63, 1.66, -4.4, -1.4, 0.8], "optB88-vdW": [0.95, 1.71, -4.9, -1.8, 0.4], "RPBE": [1.01, 1.84, -6.2, -2.9, -0.5], "bonds_at_the_saddle": "C–P 2.58 Å", "log10_prefactor": 13.3}], "(Cp)*": [{"step": "(Cp)* → cyclo[CCHCHCHCH]* + H*", "rev-vdW-DF2": [1.16, 1.86, -5.2, -2.1, 0.2], "r²SCAN+rVV10": [1.08, 1.89, -5.5, -2.3, 0.0], "optB88-vdW": [1.2, 1.93, -5.9, -2.6, -0.3], "RPBE": [1.2, 1.89, -5.5, -2.3, 0.0], "bonds_at_the_saddle": "C–H 1.81 Å", "log10_prefactor": 14.3}, {"step": "(Cp)* → CHCHCHCHCH*", "rev-vdW-DF2": [1.5, 1.93, -7.5, -4.0, -1.6], "r²SCAN+rVV10": [1.31, 1.86, -6.7, -3.4, -1.1], "optB88-vdW": [1.56, 2.01, -8.3, -4.7, -2.2], "RPBE": [1.61, 2.07, -9.0, -5.3, -2.7], "bonds_at_the_saddle": "C–C 2.40 Å", "log10_prefactor": 12.9}]}, "the_precursor_alone": {"about": "One dose and purge of the precursor on the clean face at 400 °C, in rev-vdW-DF2's simulation.", "gases_given_off_less_taken_up_per_nm2": {"Cu(P(CH3)3)Cp(g)": -4.4, "P(CH3)3(g)": 4.4, "CpH(g)": 1.5, "C2H2(g)": 0.018}, "left_on_each_nm2": {"(Cp)*": 1.7, "cyclo[CCHCHCHCH]*": 0.53, "Cu(cyclo[CCHCHCHCH])*": 0.43, "CHCCHCHC*": 0.19, "C2*": 0.088}, "one_of_its_routes": "Cu(P(CH3)3)Cp(g) → Cu(s) + P(CH3)3(g) + (Cp)*", "steps": [{"step": "Cu(P(CH3)3)Cp(g) → Cu(P(CH3)3)(Cp)*", "values": "as above"}, {"step": "Cu(P(CH3)3)(Cp)* → Cu(P(CH3)3)* + (Cp)*", "values": "as above"}, {"step": "Cu(P(CH3)3)* → Cu* + P(CH3)3*", "values": "as above"}, {"step": "P(CH3)3* → P(CH3)3(g)", "values": "as above"}, {"step": "Cu* → Cu(s)", "values": "as above"}]}, "by_thermodynamics": {"about": "Each reactant's most favourable overall reaction by itself or with the film, whatever its rate, among the calculated solids and this network's gases, by rev-vdW-DF2's free energy at 300 °C.", "Cu(P(CH3)3)Cp": {"reaction": "2 Cu(s) + Cu(P(CH3)3)Cp(g) → Cu3P(s) + 9/2 C(s) + 7/2 CH4(g)", "agreement": "The functionals agree on the sign at 300 °C, where they differ by up to 0.92 eV, or 18% of its mean size."}, "NH3": {"reaction": "NH3(g) → 3/2 H2(g) + 1/2 N2(g)", "agreement": "The functionals disagree on the sign at 300 °C, where they differ by up to 0.22 eV, or 176% of its mean size."}}, "decomposition_in_the_gas": {"method": "Single points in Gaussian bases in our DFT code, on PBE0-D3(BJ) structures, for the single steps that a search with the learned potential OrbMol-v2 found likeliest. Saddles have transition-state theory's rates, and bonds that break without one a ceiling, from rejoining at every collision. The rates are for 10 Pa of the vapour in 100 Pa of N2, and are forward ones alone, so less is lost where the products rejoin. Surfaces, chains and routes of several steps aren't counted, and can be far faster. Against 5 measured rates of silanes' and aluminium alkyls' eliminations at high pressure, the rates were off by a mean factor of 18.1 in ωB97M-V, 19.8 in PBE0-D3(BJ) and 86.0 in r²SCAN-D4. As free-energy barriers, in ωB97M-V, 8 differences between them of over 0.2 eV (0.68 on average) were 29% off, and 100% had the right sign. So ωB97M-V missed our pass mark (tenfold, with differences under 50% off and 85% right in sign). No transition metal's rate was checked, nor the slowing at low pressure. These rates aren't in the simulation.", "Cu(P(CH3)3)Cp": {"fastest_at_400_°C": "Cu(P(CH3)3)Cp → CuCp + P(CH3)3", "doubts": ["Some of these results are doubtful; see the notes after them."], "log10 of a ceiling on the calculated channels' forward rate per second at 200, 300 and 400 °C": {"ωB97M-V": [-5.2, -1.2, 1.6], "PBE0-D3(BJ)": [-7.0, -2.7, 0.3], "r²SCAN-D4": [-10.7, -5.7, -2.3], "ωB97M(2)": [-9.4, -4.7, -1.4], "CCSD(T)": [-8.1, -3.6, -0.4]}, "notes_on_the_results": {"doubts": ["ωB97M-V's energy of Cu(P(CH3)3)Cp → CuCp + P(CH3)3 is 26 kJ/mol below CCSD(T)'s 240 (both electronic), so the main value is unsure."]}}, "NH3": {"fastest_at_400_°C": "NH3 → NH2 + H", "log10 of a ceiling on the calculated channels' forward rate per second at 200, 300 and 400 °C": {"ωB97M-V": [-38.2, -29.6, -23.6], "PBE0-D3(BJ)": [-36.8, -28.6, -22.7], "r²SCAN-D4": [-36.3, -28.1, -22.3], "ωB97M(2)": [-38.4, -29.8, -23.8], "CCSD(T)": [-37.9, -29.4, -23.5]}}}}, "simulated_growth": {"about": "Simulated every 25 °C. Growth is the metal's atoms a nm² in the last cycle, and counts from 0.15. It's unlimited, as in chemical vapour deposition, if it's over 30 or if a dose of the precursor by itself still deposits over a quarter as much after 200 to 1,900 s of it, on the shared steps, which lack any traps or routes that this cycle's add. That deposit may then still be changing, by tenfold or more. What one reactant deposits otherwise is named at about that share, and etching is a net loss of the metal. Such rates assume an endless supply of gas. Self-limited growth needn't be saturated, since the cycle may clear the residues that stop a reactant by itself. A window is where growth is self-limited, the metal's share of the deposit is within 9 at.% of the film's, the precursor doesn't go on depositing with its residues, and no foreign solid is named. One is named only if it's favoured at the end of every dose (in unlimited growth, of the precursor's), among the elements and the incomplete set of compounds, nearly all binary, that were calculated. The face also has to hold over one atom a nm² of each of its foreign elements, even if only in whole ligands, so a solid may be favoured within a window too. Of several, the one that gains most for each of its atoms is named, though another may be more stable. All four functionals put every checked deposition from a halide, a carbonyl or RuO4 too far uphill, by about half of its enthalpy's mean size, so a lack of growth, or etching, may be false even where they agree.", "doubt": "As the precursor lands, a ligand already lets go of much of its hold on the metal, so its binding includes that, and its first barriers aren't those of the whole molecule. Whether a search finds such a form is partly chance, and can make similar precursors' binding differ by over 2 eV. The precursor's carbon has no sink in the model's main runs, so any that stays shuts the face, and limits the growth by assumption. A lack of deposition by the precursor alone, or a window's upper end, is therefore no sign that it's stable. In the other limit, if its carbon can also become graphite with no barrier, which may be too easy, the precursor alone first goes on depositing at 400 °C in rev-vdW-DF2. Only bare C atoms and chains become graphite, so any other fragments can jam the face, and delay that by over 100 K.", "rev-vdW-DF2": {"outcomes": {"50 to 175 °C": "no growth of Cu", "200 to 225 °C": "no growth of Cu, with solid C favoured", "250 °C": "self-limited growth, with solid C favoured", "275 °C": "self-limited growth", "300 to 325 °C": "self-limited growth, with solid C favoured", "350 to 650 °C": "self-limited growth"}, "°C": [100, 150, 200, 250, 300, 350, 400], "Cu in a cycle": [0, 0, 0.015, 0.33, 1.1, 3.4, 4.4], "Cu from the precursor alone, with no sink for its carbon": [0, 0, 0, 0, 0.016, 0.029, 0.028], "Cu from the precursor alone, if its residues can form solids, and its carbon graphite, with no barrier": [0, 0, 0, 0, 0.016, 0.028, 0.22], "still_changing_in_the_last_cycle": "225 °C", "C left in broken ligands by its first dose": [0, 0, 0, 0.043, 0.81, 3.0, 6.0], "at_225_°C_where_the_cycles_give_no_growth": {"left_on_each_nm2": {"NH*": 3.3, "(Cp)*": 3.0}, "most_limiting_step": "NH2* → NH* + H*, in the dose and purge of NH3. Its barrier on the bare face is 1.43 eV. Made ten times faster both ways, it raises the growth a few cycles later from 0.14 to 0.33, the most of 7 tried that pile up no residue. Over the last 20 of 200 more cycles the mean growth is 0.22 with that haste, and 0.11 without."}}, "r²SCAN+rVV10": {"outcomes": {"50 to 200 °C": "no growth of Cu", "225 to 350 °C": "self-limited growth, with solid C favoured", "375 to 650 °C": "self-limited growth"}, "°C": [100, 150, 200, 250, 300, 350, 400], "Cu in a cycle": [0, 0.02, 0.067, 0.4, 1.4, 3.3, 4.8], "Cu from the precursor alone, with no sink for its carbon": [0, 0, 0, 0, 0.015, 0.024, 0.027], "Cu from the precursor alone, if its residues can form solids, and its carbon graphite, with no barrier": [0, 0, 0, 0, 0.016, 0.02, 0.65], "still_changing_in_the_last_cycle": "150 to 175 °C", "earlier_cycles_that_did_grow_where_the_last_doesn't,_if_ten_or_more": {"175 °C": 31, "200 °C": 23}, "C left in broken ligands by its first dose": [0, 0, 0, 0.035, 0.71, 2.8, 5.6], "at_200_°C_where_the_cycles_give_no_growth": {"left_on_each_nm2": {"NH*": 4.2, "(Cp)*": 3.2, "N*": 0.3}, "most_limiting_step": "NH2* → NH* + H*, in the dose and purge of NH3. Its barrier on the bare face is 1.42 eV. Made ten times faster both ways, it raises the growth a few cycles later from 0.067 to 0.12, the most of 7 tried that pile up no residue. Over the last 20 of 200 more cycles the mean growth is 0.11 with that haste, and 0.067 without."}}, "optB88-vdW": {"outcomes": {"50 to 200 °C": "no growth of Cu", "225 to 250 °C": "no growth of Cu, with solid C favoured", "275 to 375 °C": "self-limited growth, with solid C favoured", "400 to 650 °C": "self-limited growth"}, "°C": [100, 150, 200, 250, 300, 350, 400], "Cu in a cycle": [0, 0, 0, 0.087, 0.51, 1.9, 4.3], "Cu from the precursor alone, with no sink for its carbon": [0, 0, 0, 0, 0.0084, 0.028, 0.026], "Cu from the precursor alone, if its residues can form solids, and its carbon graphite, with no barrier": [0, 0, 0, 0, 0.0084, 0.024, 0.15], "still_changing_in_the_last_cycle": "250 °C", "C left in broken ligands by its first dose": [0, 0, 0, 0.014, 0.3, 2.2, 5.8], "at_250_°C_where_the_cycles_give_no_growth": {"left_on_each_nm2": {"(Cp)*": 3.2, "NH*": 1.6}, "most_limiting_step": "NH2* → NH* + H*, in the dose and purge of NH3. Its barrier on the bare face is 1.49 eV. Made ten times faster both ways, it raises the growth a few cycles later from 0.089 to 0.35, the most of 7 tried that pile up no residue. Over the last 20 of 200 more cycles the mean growth is 0.34 with that haste, and 0.094 without."}}, "RPBE": {"outcomes": {"50 to 475 °C": "no growth of Cu", "500 to 650 °C": "no growth of Cu, with solid C favoured"}, "°C": [100, 150, 200, 250, 300, 350, 400], "Cu in a cycle": [0, 0, 0, 0, 0, 0, 0], "Cu from the precursor alone, with no sink for its carbon": [0, 0, 0, 0, 0, 0, 0], "Cu from the precursor alone, if its residues can form solids, and its carbon graphite, with no barrier": [0, 0, 0, 0, 0, 0, 0], "C left in broken ligands by its first dose": [0, 0, 0, 0, 0, 0, 0], "at_400_°C_where_the_cycles_give_no_growth": {"left_on_each_nm2": {}, "most_limiting_step": "(Cp)* + H* → CpH*, in the dose and purge of NH3. Its barrier on the bare face is 1.02 eV. Made ten times faster both ways, it raises the growth a few cycles later from 0.0019 to 0.0041, the most of 12 tried that pile up no residue. Over the last 20 of 200 more cycles the mean growth is 0.0032 with that haste, and 0.0018 without."}}, "rev-vdW-DF2, if every adsorbate crowds every other": {"50 to 200 °C": "no growth of Cu", "225 to 375 °C": "no growth of Cu, with solid C favoured", "400 to 600 °C": "self-limited growth", "625 to 650 °C": "self-limited growth, with solid C favoured"}}, "one_simulated_cycle": {"about": "Cycle 100 of rev-vdW-DF2's simulation at 375 °C, on each nm². Only the largest amounts are given.", "doses": [{"dose": "Cu(P(CH3)3)Cp", "gases_given_off_less_taken_up": {"Cu(P(CH3)3)Cp(g)": -3.9, "P(CH3)3(g)": 3.9, "CpH(g)": 1.0, "N2(g)": 0.0085}, "left_after_its_purge": {"(Cp)*": 2.0, "cyclo[CCHCHCHCH]*": 0.4, "Cu(cyclo[CCHCHCHCH])*": 0.38, "N*": 0.11, "CHCCHCHC*": 0.085}}, {"dose": "NH3", "gases_given_off_less_taken_up": {"CpH(g)": 2.9, "NH3(g)": -1.8, "NHNH(g)": 0.75, "N2(g)": 0.15, "H2(g)": 0.043, "C2H2(g)": 0.007}, "left_after_its_purge": {"N*": 0.1, "NH*": 0.062}}]}, "simulated_window_up_to_400_°C": {"rev-vdW-DF2": "275 and 350 to 400 °C", "r²SCAN+rVV10": "375 to 400 °C", "optB88-vdW": "400 °C", "RPBE": "none", "agreement": "The functionals disagree on whether there is one.", "rev-vdW-DF2, if every adsorbate crowds every other": "400 °C", "what the precursor's own deposition leaves of each window if its carbon can also become graphite with no barrier": {"rev-vdW-DF2": "275 and 350 to 400 °C", "r²SCAN+rVV10": "375 to 400 °C", "optB88-vdW": "400 °C"}, "caveat": "Within rev-vdW-DF2's window, a long dose of the precursor by itself favours solid C. It might go on decomposing on that solid, which the model can't show, so a real window may end far lower.", "solids_within_a_cycle": "At 375 °C rev-vdW-DF2 favours solid C after Cu(P(CH3)3)Cp, by 1.42 eV an atom. The model keeps such atoms on top, for another dose to remove, so a real film may be less pure, or that solid.", "self-limited growth, without the window's other conditions": {"rev-vdW-DF2": "250 to 400 °C", "r²SCAN+rVV10": "225 to 400 °C", "optB88-vdW": "275 to 400 °C", "RPBE": "none"}}}